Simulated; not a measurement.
{"formula": "Co5RhPt2", "space_group": "I4mm", "property": "magnetic ground state among collinear orders", "method": {"name": "r²SCAN", "program": "dft", "known_error": "On metals of V to Ni other than oxides and halides in our tests, it told rightly whether a magnet has a net moment or is an antiferromagnet in 82 of 96, made strong magnets' net moments 14% too large on average, and gave moments to 13 of 22 that have no magnetic order. Its competing phases and elements may have used any of our builds. Put on one zero, their energies agreed within 0.13 meV per atom in nine of ten, but about one magnetic run in fifty ended in another state."}, "notes": ["The moments are spins alone, and a site's is that within a sphere whose radius is about 0.4 of its atom's shortest bond.", "A label such as Co1 counts that element's sites, in the structure's order.", "The values with spin–orbit coupling rest on a further run, with no atom moved and the spins started along c. All the others leave it out.", "Moments that are too large can reverse the polarisation's sign, as they do in iron.", "r²SCAN puts the magnetic metals Cr, Fe and Co too low in energy beside many of their compounds, so one that has been made can seem unstable, most of all where that element is among its competing phases.", "In our tests r²SCAN made most magnetic metals' net moments too large, a few by over half. A weak moment can be several times too large, and even a large one may not be real.", "The magnetic orders were compared without spin–orbit coupling, which is strong on Rh, and can change which is lowest."], "caution": "Some of these results are doubtful; see the notes after them.", "values": {"magnetic_order": "ferromagnetic", "kind_of_order_is_decided_in_this_method": true, "net_moment_μB_per_formula_unit": 11.89, "magnetisation_T": 1.37, "site_moments_μB": {"Co1": 2.1, "Co2": 2.18, "Rh": 0.94, "Pt": 0.39}, "spin_polarisation_at_fermi_level_percent": -53, "with_spin_orbit": {"sizes_of_spin_moments_μB": {"Co": 2.17, "Rh": 0.95, "Pt": 0.4}, "net_spin_moment_μB_per_formula_unit": 11.97}, "without_it_on_the_same_k_points": {"sizes_of_spin_moments_μB": {"Co": 2.18, "Rh": 0.97, "Pt": 0.4}, "net_spin_moment_μB_per_formula_unit": 12.02}, "list_of_orders": [{"order": "parallel spins", "energy_meV_per_magnetic_atom": 0}, {"order": "spins opposed in none of the Co2–Co2 pairs at 2.40 Å, none of the Co1–Co2 pairs at 2.56 Å, half of the Co2–Rh pairs at 2.56 Å and half of the Co1–Co2 pairs at 2.63 Å (0.2 μB on Rh)", "energy_meV_per_magnetic_atom": 132}, {"order": "spins opposed in none of the Co2–Co2 pairs at 2.40 Å, none of the Co1–Co2 pairs at 2.56 Å, none of the Co2–Rh pairs at 2.56 Å and all of the Co1–Co2 pairs at 2.63 Å (0.2 μB on Rh)", "energy_meV_per_magnetic_atom": 151}, {"order": "spins opposed in all of the Co2–Co2 pairs at 2.40 Å, half of the Co1–Co2 pairs at 2.56 Å and half at 2.63 Å (no moment on Rh)", "energy_meV_per_magnetic_atom": 314}]}, "structure": {"cell": {"a": 5.392, "c": 6.955}, "sites": [["Co", "2a", 0, 0, 0], ["Co", "8c", 0.2225, 0.2225, 0.2753], ["Rh", "2a", 0, 0, 0.567], ["Pt", "4b", 0, 0.5, 0.0251]], "relaxed_in": "r²SCAN", "starting_structure": "a calculated one from the Alexandria database"}, "ground_state": {"method": "r²SCAN", "program": "dft", "energy_above_hull_meV_per_atom": 34}, "notes_on_the_results": {"notes": ["By their coarse meshes of k-points, the list's energies can be several meV off.", "The polarisation is averaged over about 0.1 eV, and is negative since it favours the minority spin.", "This is the lowest state found from 14 collinear starts. The list's distances and energies, per Co, are from rougher runs with fewer k-points, on the structure relaxed from parallel spins. With the two compared states relaxed and with the full k-points, the best other state lies 120 meV per Co higher. The list leaves out further states, from +180 up."]}}